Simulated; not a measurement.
{"material": "amorphous SiO₂/largely crystalline HfO₂ with an oxide layer of 75% Ba and 25% Pb", "family": "dipole layers between amorphous silica and largely crystalline hafnia", "design": {"dopant": "Pb", "codopant": "Ba", "share": 75}, "added_cations_1e14_per_cm2": {"Ba": 5.44, "Pb": 1.81}, "method": "Learned potentials made this structure. NEP89 quenched the two films, and PET-MAD relaxed them, and then, with every mass set to 25 u, melted the middle of the stack at 5000 K, held it at 3200 K for 4.5 ps, cooled it to 1400 K in 9 ps and then to 100 K, and relaxed it. r²SCAN at 500 eV (PAW, Γ point, dipole correction) then relaxed it for up to 12 steps, towards 0.12 eV/Å. Atoms tagged 0 stayed where the potentials put them, and those tagged 2 moved as one body. The undoped stacks' and crystalline oxides' values were calculated beforehand in the DFT code, with the same PAW files. A threshold shift is the vacuum step of a blank, which is the same stack with a layer of HfO₂, less this stack's.", "check_against_measurements": "This method missed its check: for six elements, differences between mean shifts were 0.32 V off, where 0.25 was allowed and predicting no change gives 0.44. That supports a large change's direction, and not its size. The other quantities are unchecked. No measured shift was compared for Ba. No measured shift was compared for Pb.", "limits": "There is no silicon channel, gate metal or fixed charge, and the layer was put at the interface by hand. The potentials have no explicit long-range electrostatics. PET-MAD's energies favour large dipoles more than r²SCAN's do, so it probably exaggerates differences between layers. The slab's free faces can set its gap. The melt's height is fixed by an assumed volume for each oxide, which the added thickness mostly repeats.", "note": "This is one small glass. Its step scatters from glass to glass by 0.6 to 1.2 V, depending on the layer, so only the mean of many is a prediction. A state's shares are as the DFT code divides it among the atoms, and another division would give other shares.", "zero_of_the_shifts": "The blank only adds HfO₂ to HfO₂, which should shift nothing, yet its vacuum step lies 0.26 ± 0.05 V from that of the stack with no layer, for an unknown cause. So the zero of these shifts is unsure by about that much, and those from the blank were mostly more negative than the measured ones.", "threshold_shift_of_all_cells_V": {"mean": -1.368, "standard_error": 0.085, "cells": 128, "mean_from_the_stack_with_no_layer": -1.103}, "r2SCAN": {"vacuum_step_hafnia_less_silica_eV": 0.434, "slab_gap_eV": 3.226, "highest_filled_state_shares": {"O": 0.95, "Si": 0.0, "Hf": 0.05, "Pb": 0.0, "Ba": 0.0}, "lowest_empty_state_shares": {"O": 0.46, "Si": 0.07, "Hf": 0.0, "Pb": 0.46, "Ba": 0.01}, "threshold_shift_V": -2.052, "largest_force_left_eV_per_angstrom": 0.032, "dopants": {"Ba": {"effective_coordination_number": 5.2, "oxygen_bond_angstrom": 2.731, "share_of_its_oxygens_on_Si": 0.26, "share_of_its_oxygens_on_Hf": 0.78}, "Pb": {"effective_coordination_number": 2.9, "oxygen_bond_angstrom": 2.251, "share_of_its_oxygens_on_Si": 0.57, "share_of_its_oxygens_on_Hf": 0.43}}, "Si_O_Si_bridges": 44, "oxygens_on_one_Si": 8, "O_O_bonds": 0}, "structure_from_the_learned_potentials": {"cell_angstrom": [10.5, 10.5, 30.0], "elements": "O O O O Si O Si O O O O O Si O O Si Si Si O Si Si O O O Si O Si O O Si O O O Si O O O O O Si Si O O Si O O O O O Si Si O O O O O O Si Si O Si O O O Si Si O O Si O O Si O O Hf Hf O O O O O O O O O Hf Hf O Hf O Hf Hf Hf Hf O O Hf O Hf O O O O O O O O Hf Hf O Hf Hf Hf O O O Hf O O O O O O Hf O Hf O O O O O O Hf Hf O O O Hf O O O O Hf Hf O Pb Ba Ba Ba O Ba O O O Ba Ba O O Pb O", "tags": "1011000011011110101110010000111011011111000100010111010000001110010100101121121211222112121112222122121112122222112222212112111112122121111222121111111111111111", "positions_angstrom": [[5.003, 6.897, 10.669], [8.443, 6.073, 7.919], [7.177, 3.809, 12.613], [6.07, 1.836, 11.29], [9.724, 2.888, 8.401], [2.887, 0.908, 8.105], [4.263, 3.494, 7.073], [10.034, 6.24, 5.91], [0.729, 9.637, 10.126], [2.191, 9.817, 12.136], [4.219, 4.968, 6.406], [9.921, 6.758, 10.208], [3.618, 1.668, 9.29], [3.156, 5.143, 10.403], [1.227, 7.487, 13.037], [7.697, 0.242, 5.93], [1.47, 0.276, 11.044], [8.454, 5.959, 6.286], [3.464, 3.29, 14.181], [3.252, 4.759, 13.666], [6.909, 2.202, 12.632], [3.634, 6.554, 8.268], [2.22, 6.694, 6.104], [8.311, 1.366, 12.254], [1.938, 1.7, 7.019], [7.77, 4.581, 5.696], [6.352, 8.117, 6.19], [4.83, 7.526, 6.046], [7.928, 5.071, 10.372], [5.809, 0.283, 10.858], [9.596, 3.557, 11.813], [3.028, 2.708, 6.317], [8.911, 8.83, 9.102], [9.091, 5.703, 9.375], [8.655, 2.882, 7.213], [9.312, 1.961, 9.709], [4.512, 5.36, 12.87], [2.684, 5.864, 14.797], [2.48, 1.476, 10.502], [9.478, 1.999, 11.339], [7.491, 9.409, 8.574], [9.236, 10.458, 5.487], [0.541, 7.594, 8.004], [2.39, 8.198, 12.086], [6.641, 9.567, 5.458], [3.904, 3.24, 8.665], [10.012, 4.357, 9.035], [6.925, 9.92, 10.006], [6.643, 8.289, 7.773], [3.577, 6.564, 9.891], [8.358, 4.684, 11.909], [3.799, 7.88, 12.827], [7.672, 0.173, 7.565], [1.744, 4.889, 12.902], [0.144, 10.117, 7.772], [0.609, 8.67, 5.603], [5.844, 3.1, 6.902], [0.024, 8.908, 8.852], [0.727, 7.261, 6.404], [7.322, 1.73, 5.378], [1.209, 6.106, 13.971], [0.299, 1.148, 11.746], [2.528, 7.678, 10.55], [1.306, 0.767, 5.847], [0.179, 10.134, 6.141], [4.973, 6.818, 12.3], [0.671, 2.4, 7.82], [8.766, 5.925, 12.78], [3.73, 6.478, 6.67], [7.495, 7.1, 5.644], [4.742, 0.602, 9.675], [7.357, 3.101, 6.285], [6.295, 1.755, 14.004], [7.838, 0.827, 19.521], [7.484, 7.2, 24.194], [6.148, 3.802, 20.489], [0.139, 0.498, 18.682], [8.632, 1.951, 24.621], [9.96, 7.065, 18.766], [8.958, 3.702, 22.808], [10.463, 3.793, 18.642], [4.923, 8.838, 21.014], [3.382, 5.447, 24.619], [0.984, 3.698, 22.616], [0.945, 8.95, 24.574], [1.066, 0.258, 20.434], [6.988, 3.243, 17.399], [8.633, 8.949, 24.622], [4.777, 2.156, 15.342], [6.233, 3.703, 22.609], [3.719, 8.682, 19.261], [4.053, 1.434, 18.406], [0.733, 7.452, 20.271], [7.484, 3.701, 24.195], [3.388, 8.954, 24.618], [6.192, 8.952, 24.563], [4.824, 8.953, 23.088], [5.839, 3.956, 15.885], [10.076, 8.951, 23.099], [3.387, 1.951, 24.618], [5.198, 3.459, 18.704], [3.703, 3.701, 22.801], [7.361, 9.076, 14.852], [5.826, 1.512, 16.991], [7.402, 8.749, 20.143], [3.708, 7.201, 22.808], [5.228, 10.348, 19.006], [4.823, 1.953, 23.088], [7.487, 0.2, 24.195], [0.943, 1.952, 24.576], [10.075, 1.952, 23.1], [2.237, 3.699, 24.198], [6.445, 10.474, 20.56], [8.683, 2.157, 17.092], [8.956, 7.204, 22.803], [6.187, 5.452, 24.566], [2.237, 7.201, 24.199], [6.234, 7.199, 22.607], [0.986, 7.204, 22.615], [10.428, 5.61, 20.882], [3.707, 0.204, 22.802], [4.936, 5.377, 20.962], [0.039, 5.784, 14.957], [2.242, 0.2, 24.2], [2.444, 6.993, 19.108], [6.27, 7.197, 20.476], [8.036, 5.053, 17.376], [10.309, 1.877, 20.959], [5.377, 1.946, 20.948], [0.94, 5.455, 24.567], [2.216, 9.1, 20.484], [8.63, 5.454, 24.618], [4.821, 5.45, 23.09], [9.4, 1.985, 19.116], [6.191, 1.954, 24.562], [5.241, 7.371, 18.761], [2.62, 1.538, 19.808], [9.124, 5.316, 19.131], [4.668, 8.073, 15.589], [8.96, 0.201, 22.809], [0.986, 0.2, 22.619], [6.235, 0.2, 22.609], [5.581, 9.163, 14.15], [10.071, 5.454, 23.094], [5.59, 9.917, 12.165], [2.783, 9.339, 15.773], [7.803, 6.224, 15.111], [2.102, 4.06, 20.397], [0.554, 3.252, 16.253], [4.327, 0.188, 14.86], [8.554, 8.296, 11.889], [7.503, 5.636, 20.34], [7.826, 3.399, 19.401], [6.273, 7.35, 13.037], [4.232, 5.773, 17.11], [7.514, 9.909, 17.348], [3.216, 2.287, 16.784], [10.269, 9.074, 20.976], [1.435, 4.0, 10.712], [3.141, 10.015, 17.82]]}, "structure_after_r2SCAN": {"cell_angstrom": [10.5, 10.5, 30.0], "elements": "O O O O Si O Si O O O O O Si O O Si Si Si O Si Si O O O Si O Si O O Si O O O Si O O O O O Si Si O O Si O O O O O Si Si O O O O O O Si Si O Si O O O Si Si O O Si O O Si O O Hf Hf O O O O O O O O O Hf Hf O Hf O Hf Hf Hf Hf O O Hf O Hf O O O O O O O O Hf Hf O Hf Hf Hf O O O Hf O O O O O O Hf O Hf O O O O O O Hf Hf O O O Hf O O O O Hf Hf O Pb Ba Ba Ba O Ba O O O Ba Ba O O Pb O", "tags": "1011000011011110101110010000111011011111000100010111010000001110010100101121121211222112121112222122121112122222112222212112111112122121111222121111111111111111", "positions_angstrom": [[5.095, 7.037, 10.636], [8.443, 6.073, 7.919], [7.262, 3.829, 12.603], [6.178, 1.89, 11.25], [9.724, 2.888, 8.401], [2.887, 0.908, 8.105], [4.263, 3.494, 7.073], [10.034, 6.24, 5.91], [0.732, 9.66, 10.118], [2.217, 9.85, 12.111], [4.219, 4.968, 6.406], [9.982, 6.771, 10.174], [3.63, 1.679, 9.28], [3.332, 5.172, 10.433], [1.327, 7.518, 13.031], [7.697, 0.242, 5.93], [1.499, 0.3, 11.025], [8.454, 5.959, 6.286], [3.782, 3.43, 14.178], [3.502, 4.884, 13.665], [7.012, 2.226, 12.607], [3.634, 6.554, 8.268], [2.22, 6.694, 6.104], [8.404, 1.384, 12.23], [1.938, 1.7, 7.019], [7.77, 4.581, 5.696], [6.352, 8.117, 6.19], [4.83, 7.526, 6.046], [7.952, 5.123, 10.375], [5.847, 0.342, 10.85], [9.662, 3.606, 11.762], [3.028, 2.708, 6.317], [8.911, 8.823, 9.084], [9.114, 5.717, 9.372], [8.655, 2.882, 7.213], [9.332, 1.954, 9.693], [4.733, 5.53, 12.86], [2.876, 5.957, 14.796], [2.508, 1.504, 10.488], [9.541, 2.044, 11.315], [7.491, 9.409, 8.574], [9.236, 10.458, 5.487], [0.541, 7.594, 8.004], [2.473, 8.239, 12.083], [6.641, 9.567, 5.458], [3.904, 3.24, 8.665], [10.012, 4.357, 9.035], [6.93, 9.923, 10.004], [6.643, 8.289, 7.773], [3.677, 6.611, 9.9], [8.412, 4.727, 11.903], [3.885, 7.977, 12.807], [7.672, 0.173, 7.565], [1.98, 4.955, 12.895], [0.144, 10.117, 7.772], [0.609, 8.67, 5.603], [5.844, 3.1, 6.902], [0.024, 8.908, 8.852], [0.727, 7.261, 6.404], [7.322, 1.73, 5.378], [1.4, 6.148, 13.978], [0.365, 1.207, 11.728], [2.586, 7.694, 10.548], [1.306, 0.767, 5.847], [0.179, 10.134, 6.141], [5.116, 7.007, 12.281], [0.671, 2.4, 7.82], [8.834, 5.972, 12.756], [3.73, 6.478, 6.67], [7.495, 7.1, 5.644], [4.793, 0.663, 9.651], [7.357, 3.101, 6.285], [6.489, 1.743, 13.999], [8.28, 1.163, 19.505], [7.963, 7.543, 24.179], [6.616, 4.155, 20.487], [0.601, 0.855, 18.654], [9.111, 2.294, 24.606], [10.438, 7.385, 18.723], [9.437, 4.045, 22.794], [10.906, 4.12, 18.612], [5.393, 9.16, 20.996], [3.861, 5.79, 24.604], [1.463, 4.041, 22.601], [1.424, 9.293, 24.559], [1.518, 0.574, 20.428], [7.408, 3.545, 17.407], [9.112, 9.292, 24.607], [5.116, 2.394, 15.426], [6.712, 4.046, 22.594], [4.188, 8.999, 19.263], [4.545, 1.777, 18.503], [1.194, 7.782, 20.252], [7.963, 4.044, 24.18], [3.867, 9.297, 24.603], [6.67, 9.295, 24.548], [5.303, 9.296, 23.073], [6.245, 4.189, 15.836], [10.554, 9.294, 23.084], [3.866, 2.294, 24.602], [5.641, 3.797, 18.701], [4.182, 4.044, 22.786], [7.537, 9.252, 14.866], [6.251, 1.794, 17.009], [7.853, 9.079, 20.08], [4.187, 7.544, 22.794], [5.681, 10.661, 19.005], [5.302, 2.296, 23.073], [7.966, 0.542, 24.18], [1.422, 2.295, 24.561], [10.554, 2.295, 23.086], [2.716, 4.042, 24.183], [6.909, 10.797, 20.555], [9.093, 2.452, 17.087], [9.435, 7.547, 22.788], [6.666, 5.794, 24.551], [2.716, 7.544, 24.184], [6.713, 7.542, 22.592], [1.465, 7.546, 22.6], [10.878, 5.943, 20.846], [4.186, 0.546, 22.786], [5.405, 5.726, 20.939], [0.21, 5.78, 14.915], [2.721, 0.543, 24.185], [2.902, 7.305, 19.08], [6.732, 7.526, 20.456], [8.404, 5.368, 17.377], [10.777, 2.214, 20.941], [5.831, 2.276, 20.895], [1.418, 5.798, 24.552], [2.68, 9.421, 20.472], [9.108, 5.796, 24.603], [5.3, 5.793, 23.075], [9.851, 2.318, 19.129], [6.67, 2.296, 24.547], [5.694, 7.679, 18.729], [3.082, 1.851, 19.854], [9.585, 5.65, 19.104], [4.821, 8.262, 15.565], [9.439, 0.544, 22.794], [1.465, 0.543, 22.604], [6.714, 0.543, 22.594], [5.747, 9.406, 14.211], [10.55, 5.797, 23.079], [5.557, 10.043, 12.176], [2.988, 9.623, 15.894], [7.932, 6.373, 15.118], [2.538, 4.37, 20.386], [0.949, 3.417, 16.25], [4.529, 0.426, 14.974], [8.707, 8.366, 11.94], [7.968, 5.973, 20.316], [8.281, 3.725, 19.398], [6.412, 7.586, 12.987], [4.514, 6.057, 17.196], [7.995, 10.198, 17.364], [3.648, 2.63, 16.883], [10.731, 9.408, 20.939], [1.538, 4.13, 10.724], [3.583, 10.329, 17.845]]}, "run_times": ["melt and quench of 2 cells with the learned potential PET-MAD, 64 runs (160 atoms): 2,989 to 5,808 s each on 4 vCPUs (AMD EPYC, Intel Xeon).", "r²SCAN relaxation, 128 runs (160 atoms): 133 to 1,210 s each on 16 vCPUs (AMD EPYC, Intel Xeon).", "HSE06 single point, 4 runs (160 atoms): 426 to 1,100 s each on 16 vCPUs (AMD EPYC, Intel Xeon)."]}